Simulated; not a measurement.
{"formula": "Na2BeSiS4", "space_group": "I-4", "property": "relaxed structure and formation energy", "method": {"name": "r²SCAN", "program": "dft", "known_error": "On compounds other than oxides and halides in our tests, it missed measured formation enthalpies by 0.06 eV per atom and volumes by 1.6% on average. Its competing phases and elements may have used any of our builds. Put on one zero, their energies agreed within 0.13 meV per atom in nine of ten, but about one magnetic run in fifty ended in another state."}, "notes": ["A learned potential took the relaxation's first steps, and DFT finished it. No distortion of lower symmetry was looked for, except any that an order of spins or orbitals brings, so the crystal may be unstable against one.", "The hull is built from a list of measured and predicted phases of these elements, in the same method. Most of those were relaxed by a learned potential and then loosely by DFT, which in a few left the potential's cell as it was.", "A label such as Na1 counts that element's sites, in the structure's order.", "The formation energy is relative to bcc Na, hcp Be, diamond Si and orthorhombic S₈.", "Our list of phases has no other structure of this formula, so none was compared.", "The gap in r²SCAN is typically 20 to 30% too narrow, by our tests."], "structure": {"cell": {"a": 6.157, "c": 8.455}, "sites": [["Na", "2a", 0, 0, 0], ["Na", "2c", 0, 0.5, 0.25], ["Be", "2b", 0, 0, 0.5], ["Si", "2d", 0, 0.5, 0.75], ["S", "8g", 0.1654, 0.254, 0.6192]], "relaxed_in": "r²SCAN", "before_relaxation": {"source": "a calculated one from the Alexandria database", "space_group": "I-4", "cell": {"a": 6.175, "c": 8.572}, "sites": [["Na", "2a", 0, 0, 0], ["Na", "2c", 0, 0.5, 0.25], ["Be", "2b", 0, 0, 0.5], ["Si", "2d", 0, 0.5, 0.75], ["S", "8g", 0.1641, 0.2528, 0.6192]]}}, "values": {"formation_energy_eV_per_atom": -1.173, "energy_above_hull_meV_per_atom": 28, "cohesive_energy_eV_per_atom": 3.98, "band_gap_eV": 4.28, "gap_is_direct": true, "least_direct_gap_eV": 4.28, "density_g_per_cm3": 2.19, "volume_Å3_per_atom": 20.03, "magnetic_order": "none", "dimensions_of_bonding": 3, "is_polar": false, "nearest_neighbours_Å": {"Be–S": 2.12, "Si–S": 2.13, "Na–S": 2.75}, "neighbours": {"Na1": "4 S at 2.75 Å [NaS₄, with angles of 98 and 137°]", "Na2": "4 S at 2.81 Å [NaS₄, with angles of 99 and 134°]", "Be": "4 S at 2.12 Å [BeS₄ tetrahedron, angles 103 to 123°]", "Si": "4 S at 2.13 Å [SiS₄ tetrahedron, angles 106 to 118°]", "S": "1 Be at 2.12 Å, 1 Si at 2.13 Å and 2 Na at 2.75 and 2.81 Å"}, "shortest_distances_of_other_pairs_Å": {"Na–Na": 3.73, "Na–Be": 3.73, "Na–Si": 3.73, "Be–Si": 3.73}, "lowest_mixture_of_other_formulas": [{"formula": "Na2SiS3", "space_group": "P2_1/c", "share_of_atoms": 0.75, "formation_energy_eV_per_atom": -1.194, "structure_is_by_analogy": true}, {"formula": "BeS", "space_group": "F-43m", "share_of_atoms": 0.25, "formation_energy_eV_per_atom": -1.222, "structure_is_from": "the Materials Project"}], "energy_above_that_mixture_meV_per_atom": 28}, "notes_on_the_results": {"notes": ["Through its 4 S, each Na shares corners with 4 Na (Na–S–Na 84°), 4 Be and 4 Si. Through its 4 S, Be shares corners with 8 Na and 4 Si. Through its 4 S, Si shares corners with 8 Na and 4 Be.", "No moments survive from a start with parallel spins.", "The band gap is direct, at Γ."]}, "run_times": {"relaxation_and_ground_state": ["The learned potential PET-MAD, first guess at the structure, which DFT may not use (8 atoms): 8 s on 4 vCPUs (AMD EPYC).", "r²SCAN single point, 2 runs (8 atoms): 4 s (4×4×4 k-mesh, spin-polarised) and 11 s (6×6×6 k-mesh) on 4 vCPUs.", "r²SCAN relaxation (8 atoms, 4×4×4 k-mesh, 4 steps): 11 s on 4 vCPUs (Intel Xeon).", "r²SCAN single point with band energies, 2 runs (8 atoms, 4×4×4 k-mesh): 5 s (bands at 3 k-points) and 13 s (bands at 75 k-points) on 4 vCPUs (Intel Xeon).", "Together these used 3.5 vCPU-minutes."]}}